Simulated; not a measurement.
{"formula": "K2(ClF4)(HF2)", "space_group": "P-1", "property": "orbital make-up of the electronic states", "method": {"name": "r²SCAN, with Löwdin's projections of the states", "program": "our DFT code", "known_error": "In our tests on 61 crystals, our DFT code and VASP agreed within 0.05 eV on a centre and 1 point on a share nine times in ten, but another choice of orbitals often changes a share by 10 to 60% of itself, and typically moves a centre by 0.1 eV, or by 0.3 for an early metal's d and 0.7 for a metal's p."}, "notes": ["Our DFT code projects the states on free atoms' orbitals, made orthogonal by Löwdin's method, and our own script averages over energy, so counts and shares are approximate.", "A shell's centre is the mean energy of the middle 80% of its filled states, over all its element's atoms, and its marks are the means around their 10% and 90% points. Its count includes its share of the bonds, so a formally empty shell has one too.", "What a shell has below the lowest energy that is counted, as in the 2s bands of N, O and F, is left out, so its count can be short.", "Energies are from the valence-band top, and states are counted down to −12 eV, or −17 for K 3p. A shell may have gaps between its marks, so its centre is a mean and needn't be a level. Weight in a distant band can pull a mark far out, and the centre too.", "The shares of the highest filled and the lowest empty state are means over any states that are degenerate with them. Those within 0.3 eV can differ, since a flatter band nearby can outweigh that state.", "The rest of the states lies in shells that aren't named, such as most elements' outer s, or in no orbital, as between the atoms. Most metals' empty p shells aren't projected on, so their neighbours' counts and shares take in part of that weight.", "The remaining notes are on the crystal's structure and ground state.", "The gap of a halide in r²SCAN is typically 25 to 35% too narrow, by our tests."], "caution": "The crystal's structure or ground state is in some doubt; see the notes after the results.", "structure": {"cell": {"a": 5.405, "b": 5.147, "c": 7.109, "alpha": 93.12, "beta": 110.97, "gamma": 121.22}, "sites": [["K", "2i", 0.4323, 0.711, 0.1894], ["H", "1a", 0, 0, 0], ["Cl", "1g", 0, 0.5, 0.5], ["F", "2i", 0.1155, 0.9047, 0.9398], ["F", "2i", 0.0668, 0.3574, 0.7291], ["F", "2i", 0.4295, 0.7197, 0.5764]], "relaxed_in": "r²SCAN", "starting_structure": "a calculated one from the Alexandria database"}, "values": {"filled_shells": {"K 3p": {"electrons_per_atom": 6.0, "centre_eV": -10.0, "lower_mark_eV": -10.1, "upper_mark_eV": -9.9}, "H 1s": {"electrons_per_atom": 0.3, "centre_eV": -5.01, "lower_mark_eV": -5.1, "upper_mark_eV": -4.7}, "Cl 3p": {"electrons_per_atom": 3.5, "centre_eV": -4.62, "lower_mark_eV": -6.8, "upper_mark_eV": -0.1}, "F 2p": {"electrons_per_atom": 5.5, "centre_eV": -2.1, "lower_mark_eV": -5.2, "upper_mark_eV": -0.7}}, "shares_within_0.3_eV_of_the_valence_band_top_percent": {"F 2p": 57, "Cl 3p": 42, "the rest": 1}, "shares_within_0.3_eV_of_the_conduction_band_bottom_percent": {"Cl 3p": 52, "F 2p": 42, "the rest": 6}, "shares_of_the_highest_filled_state_percent": {"F 2p": 62, "Cl 3p": 38}, "shares_of_the_lowest_empty_state_percent": {"Cl 3p": 52, "F 2p": 41, "the rest": 8}}, "ground_state": {"method": "r²SCAN", "program": "our DFT code", "energy_above_hull_meV_per_atom": 25, "magnetic_order": "none"}, "notes_on_the_results": {"notes": ["The highest energy at which K 3p holds most of the states is −9.86 eV, and the next band begins 3.00 eV above that.", "The remaining notes are on the crystal's structure and ground state.", "The crystal's relaxation moved far from the starting structure."]}, "run_times": {"this_property": ["Our DFT code, r²SCAN single point with density of states (10 atoms, 144 k-points, 1,296-point k-mesh for the density of states): 26 s on 16 vCPUs (Intel Xeon)."]}}